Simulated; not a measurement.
{"title": "HF breaking the Ge–Si dimer bond of (*Si)₂(*SiH)GeF, on Si₀.₅Ge₀.₅(100)-(2×1), with one H on each dimer atom, at site 3", "sort": "cleavage of a dimer bond", "process": "chemical etching, by neutral molecules or atoms in a vacuum, with no ions, light or solvent", "equation": "(*Si)₂(*SiH)GeF + HF(g) → (*Si)₂GeF₂ + *SiH₂", "notation": "A star marks an atom that is bound to the rest of the solid, a dot a dangling bond, and (g) one molecule or atom in the gas.", "surface": "Si₀.₅Ge₀.₅(100)-(2×1), with one H on each dimer atom. On the reacting Ge atom, F took the place of H.", "molecules": ["HF, hydrogen fluoride"], "series": [{"series": "A molecule breaks one of a surface atom's bonds (the etchant: HF; the surface: Si₀.₅Ge₀.₅(100)-(2×1), with one H on each dimer atom; the site: 3; the bond: to *SiH (a dimer bond); the atom's end groups: F; the atom's bonds to the solid: 3)", "what_changes": "the proton's relay", "here": "none"}, {"series": "A molecule breaks one of a surface atom's bonds (the etchant: HF; the proton's relay: none; the surface: Si₀.₅Ge₀.₅(100)-(2×1), with one H on each dimer atom; the site: 3; the atom's end groups: F; the atom's bonds to the solid: 3; the kind of bond: one to the solid)", "what_changes": "the bond", "here": "to *SiH (a dimer bond)"}, {"series": "A molecule breaks one of a surface atom's bonds (the etchant: HF; the proton's relay: none; the surface: Si₀.₅Ge₀.₅(100)-(2×1), with one H on each dimer atom; the site: 3; the bond: to *SiH (a dimer bond); the atom's bonds to the solid: 3)", "what_changes": "the atom's end groups", "here": "F"}, {"series": "A molecule breaks one of a surface atom's bonds (the etchant: HF; the proton's relay: none; the atom's end groups: F; the atom's bonds to the solid: 3; the kind of bond: one to the solid)", "what_changes": "the surface and its site, and where an atom has unlike bonds the one that breaks", "here": "Si₀.₅Ge₀.₅(100)-(2×1), with one H on each dimer atom; site 3; (*Si)₂(*SiH)GeF; bond to *SiH (a dimer bond)"}, {"series": "A molecule breaks one of a surface atom's bonds (the etchant: HF; the proton's relay: none; the surface: Si₀.₅Ge₀.₅(100)-(2×1), with one H on each dimer atom; the site: 3; the atom's end groups at first: F; the kind of bond: one to the solid; the earlier steps' gas: HF)", "what_changes": "the number of earlier steps on that atom, and where an atom has unlike bonds the one that breaks", "here": "0, (*Si)₂(*SiH)GeF, bond to *SiH (a dimer bond)"}], "method": {"slab": "The slab was cut from the bulk crystal, with 7 atomic layers and an H-capped back. The lowest 2 layers and their H are held. For this record DFT relaxed all but the 32 held atoms of the slab's 80 (Ge₂₈Si₂₈H₂₃F), in a periodic cell of 11.07 by 11.07 Å at 90° (1.22 nm²) that is 25 Å high.", "dft": "Plane-wave PAW DFT, with a cutoff of 570 eV (around which the plane waves fade out), a 2×2 mesh of k-points shifted from Γ by 0.5 and 0.5 of a step, Gaussian smearing of 0.01 eV and a dipole correction. Each gas is one molecule in a box, at the same cutoff. Structures were converged on r²SCAN+rVV10's own forces, to 0.03 eV/Å unless a doubt says otherwise, by our optimiser, in which a learned potential only chooses the next point. Each energy is then a single point with a search for lower electronic states, magnetic ones included. The values in HSE06-D3(BJ), rev-vdW-DF2, RPBE and ωB97M-V are such single points on r²SCAN+rVV10's structures, and not those methods' own minima or saddles. RPBE has no dispersion term, so can put a state that dispersion binds, as it does a large adsorbed molecule, far too high.", "search": "Paths were searched with the potential PET-MAD (PET-MAD-S 1.6, learned from r²SCAN without spin), with D3(BJ) added. From 1 choice of reacting atoms it relaxed 96 poses with the bonds half made, tried to climb from 2 of them to saddles, and drove the bonds from 10 other starts, and found 12 paths, repeats included. 2 of the lowest paths were then tried in DFT. The record gives one that runs downhill from the gas if there is one, and otherwise the lowest, preferring those without side reactions. Each saddle has a negative curvature in DFT, and was followed down on both sides. A lower path, or another reaction altogether, may exist. Any barrier between the gas and the path's start wasn't searched for in DFT. Beside those counts, a second search from 21 new starts, with another learned potential, offered DFT one further path. The lowest product was also sought by a second search, from new starts. DFT also relaxed an adsorbed form that an earlier search had met on this surface, for this step or another. That gave the adsorbed complex.", "zero_point_terms": "They are harmonic, from the vibrations of 10 atoms at and around the reacting bonds, with all the others held.", "warnings": "The optimiser's points go through the program's interface for dynamics, which can warn of a trajectory's energy whenever the search jumps to an unrelated structure. A real change of electronic state at a given structure shows against its single point, and is then listed as a doubt."}, "known_errors": ["Where 17 saddles from the same search were set against experiments, mostly for small molecules on silicon and metals, r²SCAN+rVV10's energy from the gas was off by 0.38 eV on average (70% of their mean size), and too low in 16. Against seven measured activation energies of eliminations from silanes, halodisilanes and germanes in the gas, r²SCAN+rVV10 with zero-point terms was off by 0.18 eV on average (8%), and missed our mark on the changes between like reactions (0.28 eV off, or about 100% of their mean size). On those molecules ωB97M-V (7%) and CCSD(T) (5%) met our marks. The highest step of one atom's removal didn't predict the measured activation energies of eight whole etches of Si and SiO₂, and missed our mark. Three of those, all by halogens or their atoms, had a stage for which no path to a stable product was found, and the other five were off by 0.8 eV on average (about 80%).", "In a random 44 steps with a whole barrier, a harder search from another seed moved that by a mean 0.04 eV (3%), and lowered no highest saddle by over 0.05 eV, but in two it found only a barrier 0.3 or 0.5 eV (5 or 48%) higher. Of eight with a partial or stray path, it lowered one by 1.05 eV (75% of those barriers' mean). Of 11 with no barrier, it gave a saddle in one. ", "Energies are electronic ones, extrapolated to no smearing, with no zero-point, thermal or entropy terms and no spin–orbit coupling. They hold for this slab and coverage, and the slab's size wasn't varied for this case."], "doubts": ["The alloy is one random arrangement, with each layer half Ge and every dimer Si–Ge, whereas Ge gathers at a real face."], "reacting_bonds": {"mechanism_searched": "The reacting Ge atom gains F, and the Si atom from which it parts gains H.", "site_and_mechanism": "directly", "bonds_to_form": ["Ge50–F81", "Si53–H82"], "bonds_to_break": ["F81–H82", "Ge50–Si53"]}, "outcome": "One saddle was found on the path.", "values": [{"quantity": "barrier", "definition": "The energy of the saddle less that of the adsorbed complex. The path itself starts 0.08 eV above the latter, and no barrier between those two was calculated.", "eV": {"r²SCAN+rVV10": 1.64, "HSE06-D3(BJ)": 1.7, "rev-vdW-DF2": 1.53, "RPBE": 1.57, "ωB97M-V": 1.83}, "agreement": "The slab's 4 methods with dispersion span 0.30 eV, or 18% of r²SCAN+rVV10's value.", "zero_point_term_to_add_eV": {"r²SCAN+rVV10": -0.1}}, {"quantity": "saddle's energy from the gas", "definition": "The energy of the saddle less that of the reactants apart. It's negative where the saddle lies below the gas's level.", "eV": {"r²SCAN+rVV10": 1.08, "HSE06-D3(BJ)": 1.22, "rev-vdW-DF2": 1.02, "RPBE": 1.37, "ωB97M-V": 1.28}, "agreement": "The slab's 4 methods with dispersion agree on the sign, and span 0.26 eV, or 24% of r²SCAN+rVV10's value. RPBE, without dispersion, has the same sign as r²SCAN+rVV10.", "zero_point_term_to_add_eV": {"r²SCAN+rVV10": -0.02}}, {"quantity": "reverse barrier", "definition": "The energy of the saddle less that of the path's end.", "eV": {"r²SCAN+rVV10": 1.85, "HSE06-D3(BJ)": 1.78, "rev-vdW-DF2": 1.66, "RPBE": 1.6, "ωB97M-V": 2.08}, "agreement": "The slab's 4 methods with dispersion span 0.42 eV, or 23% of r²SCAN+rVV10's value.", "zero_point_term_to_add_eV": {"r²SCAN+rVV10": -0.04}}, {"quantity": "adsorption energy", "definition": "The energy of the adsorbed complex less that of the reactants apart. It's negative where the gas binds, before it reacts. Only places near the reacting sites were searched.", "eV": {"r²SCAN+rVV10": -0.56, "HSE06-D3(BJ)": -0.49, "rev-vdW-DF2": -0.51, "RPBE": -0.2, "ωB97M-V": -0.55}, "agreement": "The slab's 4 methods with dispersion agree on the sign, and span 0.07 eV, or 13% of r²SCAN+rVV10's value. RPBE, without dispersion, has the same sign as r²SCAN+rVV10.", "zero_point_term_to_add_eV": {"r²SCAN+rVV10": 0.08}}, {"quantity": "reaction energy", "definition": "The energy of the path's end less that of the reactants apart. It's negative where the step releases energy. The product is the minimum in which this path ends, and may not be the lowest.", "eV": {"r²SCAN+rVV10": -0.77, "HSE06-D3(BJ)": -0.57, "rev-vdW-DF2": -0.64, "RPBE": -0.23, "ωB97M-V": -0.8}, "agreement": "The slab's 4 methods with dispersion agree on the sign, and span 0.23 eV, or 30% of r²SCAN+rVV10's value. RPBE, without dispersion, has the same sign as r²SCAN+rVV10.", "zero_point_term_to_add_eV": {"r²SCAN+rVV10": 0.02}}], "rate_constants": {"about": "log₁₀ of rates in s⁻¹ over one saddle at one site, by harmonic transition-state theory. Each takes its method's energies, and r²SCAN+rVV10's quantum vibrations of the atoms that the zero-point terms cover, with those under 50 cm⁻¹ raised to that. The spread is that of the methods with dispersion. It isn't the whole error, since tunnelling, other paths, anharmonic motion and the other atoms' entropy are left out. None is given where a barrier is too low for the theory, or from a molecule that the method binds by under 3kT. They haven't been checked against measurements, and aren't rates of growth or etching.", "tables": [{"of": "From the gas over the saddle. It's for a free site and an ideal gas at 1 Torr, and holds while adsorbed molecules mostly desorb again. None is given where they would mostly fill the site.", "rates": [{"celsius": 25, "log10_per_second": {"r²SCAN+rVV10": -14.4, "HSE06-D3(BJ)": -16.8, "rev-vdW-DF2": -13.4, "RPBE": -19.5, "ωB97M-V": -17.9}, "spread_in_decades": 4.5}, {"celsius": 250, "log10_per_second": {"r²SCAN+rVV10": -6.9, "HSE06-D3(BJ)": -8.2, "rev-vdW-DF2": -6.3, "RPBE": -9.7, "ωB97M-V": -8.8}, "spread_in_decades": 2.5}, {"celsius": 600, "log10_per_second": {"r²SCAN+rVV10": -2.7, "HSE06-D3(BJ)": -3.6, "rev-vdW-DF2": -2.4, "RPBE": -4.5, "ωB97M-V": -3.9}, "spread_in_decades": 1.5}]}, {"of": "From the adsorbed complex over the saddle. The molecule can desorb instead, so this doesn't rank gases by how readily they react.", "rates": [{"celsius": 25, "log10_per_second": {"r²SCAN+rVV10": -13.5, "HSE06-D3(BJ)": -14.6, "rev-vdW-DF2": -11.6, "RPBE": -12.4, "ωB97M-V": -16.7}, "spread_in_decades": 5.1}, {"celsius": 250, "log10_per_second": {"r²SCAN+rVV10": -2.2, "HSE06-D3(BJ)": -2.8, "rev-vdW-DF2": -1.1, "RPBE": null, "ωB97M-V": -4.1}, "spread_in_decades": 3.0}, {"celsius": 600, "log10_per_second": {"r²SCAN+rVV10": 3.8, "HSE06-D3(BJ)": 3.4, "rev-vdW-DF2": 4.4, "RPBE": null, "ωB97M-V": 2.7}, "spread_in_decades": 1.7}]}, {"of": "Backwards from the path's end over the saddle.", "rates": [{"celsius": 25, "log10_per_second": {"r²SCAN+rVV10": -18.0, "HSE06-D3(BJ)": -16.9, "rev-vdW-DF2": -14.7, "RPBE": -13.8, "ωB97M-V": -21.9}, "spread_in_decades": 7.2}, {"celsius": 250, "log10_per_second": {"r²SCAN+rVV10": -4.7, "HSE06-D3(BJ)": -4.1, "rev-vdW-DF2": -2.8, "RPBE": -2.3, "ωB97M-V": -6.9}, "spread_in_decades": 4.1}, {"celsius": 600, "log10_per_second": {"r²SCAN+rVV10": 2.4, "HSE06-D3(BJ)": 2.8, "rev-vdW-DF2": 3.5, "RPBE": 3.8, "ωB97M-V": 1.0}, "spread_in_decades": 2.5}]}]}, "notes": ["A separate search over sites and conformers found no product of this equation alone that lies more than 0.05 eV below this path's."], "states": {"about": "All of these are r²SCAN+rVV10's, unless a key names another method. An atom's number is its place in the cell, and a bonded neighbour is any atom within about 1.3 times the sum of the covalent radii, which at a saddle can be a mere contact. Energies count from the surface before the step, with any arriving gas far away. An imaginary wavenumber is from DFT's curvature along a direction that the optimiser's model gave, so its size is a lower limit. Stiff vibrations are the harmonic ones above 1300 cm⁻¹, of the atoms around the reacting bonds alone. Bader's charges are left out where their basins were doubtful, and on a slab with covalent bonds between like atoms, where their signs can mislead. Löwdin's are on another scale, and are too positive by the electrons that their orbitals miss, as their mean shows. A slab's gap and edges are those of the whole thin slab at its k-points, surface states and underside included, so they aren't the material's own. Those points omit Γ, so they can overstate even the slab's gap, and serve only to compare states. Where a molecule has no bound empty level, its LUMO is a state of its box. The dipole is the whole cell's, and is positive where its positive end is on top.", "in_order": [{"state": "the surface before the step", "is": "a minimum", "lengths_Å": {"Ge50–Si53": 2.45}, "stiff_vibrations_per_cm": [2172], "bonded_neighbours_Å": {"Ge50": "F80 1.76, Si47 2.40, Si42 2.41, Si53 2.45", "Si53": "H76 1.49, Ge46 2.38, Ge45 2.39, Ge50 2.45"}, "loewdin_charges_e": {"Ge50": 0.53, "Si53": 0.2, "mean of all atoms": 0.03}, "gap_eV": {"r²SCAN+rVV10": 1.66, "HSE06-D3(BJ)": 2.05}, "band_edges_from_the_vacuum_eV": {"r²SCAN+rVV10": {"highest_filled": -5.38, "lowest_empty": -3.72}, "HSE06-D3(BJ)": {"highest_filled": -5.6, "lowest_empty": -3.55}}, "dipole_e_Å": -0.21}, {"state": "the arriving gas", "is": "a molecule of HF", "lengths_Å": {"F81–H82": 0.92}, "stiff_vibrations_per_cm": [4095], "bonded_neighbours_Å": {"F81": "H82 0.92", "H82": "F81 0.92"}, "loewdin_charges_e": {"F81": -0.46, "H82": 0.53, "mean of all atoms": 0.04}, "homo_lumo_gap_eV": {"r²SCAN+rVV10": 9.73, "HSE06-D3(BJ)": 10.74}}, {"state": "the adsorbed complex", "is": "a minimum off the path, the lowest that was found with the gas whole, which may lie at another site", "energy_eV": -0.56, "lengths_Å": {"F81–H82": 0.95, "H82–F80": 1.6, "H82–Ge50": 2.78}, "stiff_vibrations_per_cm": [2172, 3500], "bonded_neighbours_Å": {"Ge50": "F80 1.81, Si47 2.40, Si42 2.40, Si53 2.45", "F80": "Ge50 1.81", "F81": "H82 0.95", "H82": "F81 0.95"}, "loewdin_charges_e": {"Ge50": 0.47, "F80": -0.48, "F81": -0.48, "H82": 0.48, "mean of all atoms": 0.03}, "gap_eV": {"r²SCAN+rVV10": 1.64, "HSE06-D3(BJ)": 2.04}, "dipole_e_Å": -0.18}, {"state": "the path's start", "is": "a minimum", "energy_eV": -0.48, "lengths_Å": {"Ge50–F81": 3.3, "Si53–H82": 3.35, "F81–H82": 0.94, "Ge50–Si53": 2.45}}, {"state": "the saddle", "is": "a saddle", "energy_eV": 1.08, "lengths_Å": {"Ge50–F81": 2.15, "Si53–H82": 2.05, "F81–H82": 1.02, "Ge50–Si53": 3.12}, "angles_deg": {"H82–F81–Ge50": 81, "Si53–Ge50–F81": 68, "F81–H82–Si53": 165, "Ge50–Si53–H82": 46}, "imaginary_wavenumber_per_cm": 235, "stiff_vibrations_per_cm": [2095, 2189], "bonded_neighbours_Å": {"Ge50": "F80 1.78, F81 2.15, Si47 2.39, Si42 2.39", "Si53": "H76 1.50, Ge46 2.38, Ge45 2.39", "F81": "H82 1.02, Ge50 2.15", "H82": "F81 1.02"}, "loewdin_charges_e": {"Ge50": 0.75, "Si53": -0.03, "F81": -0.39, "H82": 0.37, "mean of all atoms": 0.03}, "gap_eV": {"r²SCAN+rVV10": 1.59, "HSE06-D3(BJ)": 2.01}, "dipole_e_Å": -0.17}, {"state": "the path's end", "is": "a minimum", "energy_eV": -0.77, "lengths_Å": {"Ge50–F81": 1.74, "Si53–H82": 1.48, "F81–H82": 2.36, "Ge50–Si53": 4.16}, "stiff_vibrations_per_cm": [2174, 2239], "bonded_neighbours_Å": {"Ge50": "F81 1.74, F80 1.76, Si47 2.39, Si42 2.40", "Si53": "H82 1.48, H76 1.49, Ge46 2.38, Ge45 2.39", "F81": "Ge50 1.74", "H82": "Si53 1.48"}, "loewdin_charges_e": {"Ge50": 1.02, "Si53": 0.32, "F81": -0.48, "H82": -0.03, "mean of all atoms": 0.03}, "gap_eV": {"r²SCAN+rVV10": 1.69, "HSE06-D3(BJ)": 2.09}, "dipole_e_Å": -0.24}]}, "structures": {"about": "Positions in Å of the reacting groups and the atoms that hold them, with the vacuum along +z. The minima and saddles are r²SCAN+rVV10's. The slab is periodic in its plane, so two bonded atoms may be printed a cell apart.", "the path's start": "Si42 6.96 6.82 13.84; Ge45 9.63 4.22 13.87; Ge46 12.37 6.98 13.92; Si47 9.80 9.65 13.90; Ge50 8.85 7.75 15.00; Si53 10.57 6.02 15.13; H76 10.88 5.69 16.55; F80 8.37 8.14 16.71; F81 8.18 5.77 17.55; H82 8.21 6.70 17.41", "the saddle": "Si42 6.91 6.77 13.79; Ge45 9.66 4.25 13.88; Ge46 12.34 6.96 13.96; Si47 9.85 9.70 13.86; Ge50 8.42 8.17 15.01; Si53 10.61 5.96 15.24; H76 11.27 5.26 16.40; F80 7.28 9.29 15.79; F81 8.81 7.63 17.05; H82 9.47 7.00 16.59", "the path's end": "Si42 6.90 6.81 13.82; Ge45 9.66 4.20 13.86; Ge46 12.39 6.96 13.94; Si47 9.81 9.71 13.89; Ge50 8.22 8.38 15.07; Si53 11.15 5.42 15.27; H76 12.13 4.44 15.81; F80 7.03 9.53 15.69; F81 8.79 7.74 16.59; H82 10.44 6.06 16.41"}, "run_times": ["r²SCAN+rVV10 relaxation, with the learned potential PET-MAD choosing the steps, 8 runs (80 to 82 atoms): 34 to 122 s each on 16 vCPUs (AMD EPYC, Intel Xeon).", "r²SCAN+rVV10 single point, with a search for lower electronic states, 11 runs (80 to 82 atoms): 71 to 308 s each on 16 vCPUs (AMD EPYC, Intel Xeon).", "search for the step's paths with the learned potential PET-MAD and D3(BJ) (82 atoms): 855 s on 16 vCPUs (AMD EPYC).", "starts for a second search with the learned potential PET-MAD and D3(BJ) (82 atoms): 337 s on 8 vCPUs (AMD EPYC).", "searches for saddles and their ends with a learned potential, and not DFT (82 atoms): 11 s on one shared H100.", "single points on a second search's paths with the learned potential PET-MAD and D3(BJ) (82 atoms): 41 s on 4 vCPUs (AMD EPYC).", "r²SCAN+rVV10 relaxation of a molecule in the DFT code, with the learned potential PET-MAD choosing the steps (2 atoms): 11 s on 8 vCPUs (AMD EPYC).", "r²SCAN+rVV10 single point of a molecule in the DFT code, with a search for lower electronic states (2 atoms): 17 s on 8 vCPUs (AMD EPYC).", "r²SCAN+rVV10 search for saddles and their ends in the DFT code, with the learned potential PET-MAD choosing the steps (82 atoms): 417 s on 16 vCPUs (AMD EPYC).", "search for the lowest product with the learned potential PET-MAD and D3(BJ) (82 atoms): 183 s on 16 vCPUs (AMD EPYC).", "first guesses at the step's saddles with the learned potential PET-MAD and D3(BJ) (82 atoms): 169 s on 16 vCPUs (Intel Xeon).", "relaxations with a learned potential, and not DFT (82 atoms): 33 s on one shared H100.", "checks of the proposed structures with the learned potential PET-MAD and D3(BJ) (82 atoms): 16 s on 8 vCPUs (AMD EPYC).", "rev-vdW-DF2 single point of a molecule in the DFT code, with a search for lower electronic states (2 atoms): 9 s on 8 vCPUs (AMD EPYC).", "RPBE single point of a molecule in the DFT code, with a search for lower electronic states (2 atoms): 6 s on 8 vCPUs (AMD EPYC).", "HSE06-D3(BJ) single point of a molecule in the DFT code, with a search for lower electronic states (2 atoms): 12 s on 8 vCPUs (AMD EPYC).", "ωB97M-V single point of a molecule in the DFT code, with a search for lower electronic states (2 atoms): 30 s on 8 vCPUs (AMD EPYC).", "rev-vdW-DF2 single point, with a search for lower electronic states (80 atoms): 65 s on 16 vCPUs (AMD EPYC).", "RPBE single point, with a search for lower electronic states (80 atoms): 57 s on 16 vCPUs (AMD EPYC).", "HSE06-D3(BJ) single point, with a search for lower electronic states (80 atoms): 20 s on one H200.", "ωB97M-V single point, with a search for lower electronic states (80 atoms): 49 s on one H200.", "rev-vdW-DF2 single points on 3 structures in the DFT code, with a search for lower electronic states (82 atoms): 151 s on 16 vCPUs (AMD EPYC).", "RPBE single points on 3 structures in the DFT code, with a search for lower electronic states (82 atoms): 136 s on 16 vCPUs (AMD EPYC).", "HSE06-D3(BJ) single points on 3 structures in the DFT code, with a search for lower electronic states (82 atoms): 64 s on one H100.", "ωB97M-V single points on 3 structures in the DFT code, with a search for lower electronic states (82 atoms): 163 s on one H100.", "r²SCAN+rVV10 force constants by finite differences in the DFT code, 4 runs (80 to 82 atoms): 541 to 853 s each on 16 vCPUs (AMD EPYC, Intel Xeon).", "r²SCAN+rVV10 force constants by finite differences in the DFT code (2 atoms): 25 s on 8 vCPUs (AMD EPYC)."]}